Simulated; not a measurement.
{"formula": "La2YSb3", "space_group": "Immm", "property": "plasma frequency and Fermi velocity", "method": {"name": "r²SCAN+rVV10", "program": "The DFT code and BoltzTraP2 26.3.1", "known_error": "In our tests on 28 metals, its plasma frequencies missed the measured ones by 13% in the median and were mostly too high, most of all in the magnets Fe and FeSn, at 1.7 and 2.6 times the measured."}, "notes": ["BoltzTraP2 interpolated the bands from 454 irreducible k-points. The sums over the Fermi surface are at 300 K, without spin–orbit coupling. The plasma frequency is Drude's, unscreened. All electrons are taken to have one mean free path λ, which isn't calculated. Correlations that make electrons heavier are left out."], "caution": "Some of these results are doubtful; see the notes after them.", "structure": {"cell": {"a": 4.535, "b": 6.434, "c": 13.597}, "sites": [["La", "4i", 0, 0, 0.3319], ["Y", "2a", 0, 0, 0], ["Sb", "2d", 0.5, 0, 0.5], ["Sb", "4j", 0.5, 0, 0.1595]], "relaxed_in": "r²SCAN+rVV10", "starting_structure": "a calculated one from the Alexandria database"}, "values": {"plasma_frequency_eV": 1.36, "rms_fermi_velocity_1e5_m_per_s": 5.02, "resistivity_times_mean_free_path_1e-16_ohm_m2": 136, "lowest_plasma_frequency_eV": 1.35, "highest_plasma_frequency_eV": 1.38, "resistivity_times_mean_free_path_along_best_axis_1e-16_ohm_m2": 133, "resistivity_times_mean_free_path_along_worst_axis_1e-16_ohm_m2": 139}, "ground_state": {"method": "r²SCAN+rVV10", "program": "dft", "energy_above_hull_meV_per_atom": 16, "magnetic_order": "none"}, "notes_on_the_results": {"notes": ["The plasma frequency is 1.38 eV along a, 1.37 along c and 1.35 along b, with a root mean square of 1.36. On their own k-mesh, these sums have 0.094 states per eV and atom at the Fermi level.", "The resistivity times λ is 133 × 10⁻¹⁶ Ω m² along a, 136 along c and 139 along b, with a harmonic mean of 136.", "In this method it has few carriers, whose number rests on a slight overlap of the bands, so these figures are only rough.", "The remaining notes are on the crystal's structure and ground state.", "Another structure of this formula, one from OQMD in space group P-3m1, lies 9 meV per atom below the crystal."]}, "run_times": {"this_property": ["r²SCAN+rVV10 single point with band energies (6 atoms, 240 k-points, bands at 77 k-points): 16 s on 4 vCPUs (AMD EPYC).", "r²SCAN+rVV10 single point with band energies, 4 runs (6 atoms, 240 k-points): from 9 s (bands at 188 k-points) to 20 s (bands at 454 k-points) on 16 vCPUs, summing to 51 s.", "BoltzTraP2, band interpolation and Boltzmann transport, 3 runs (6 atoms, 5 bands): from 4 s (454 irreducible k-points) to 6 s (77 irreducible k-points) on 4 vCPUs (AMD EPYC), summing to 15 s.", "Together these used 16 vCPU-minutes."]}}